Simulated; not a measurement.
{"formula": "Sc2RuAg3", "space_group": "P4/mmm", "property": "surface energy and work function", "of": {"face": "(1 0 0)", "termination": "half a plane of Sc2Ag, with RuAg2 at 1.64 Å beneath it as cut"}, "method": {"name": "r²SCAN on a slab", "program": "dft", "known_error": "In our r²SCAN tests, work functions were 0.2 eV too low on average and up to 0.7 (37 faces of 16 crystals), and five elements' mean surface energies within 21% of measurement; compounds' are untested."}, "notes": ["The surface stress is rough: in our test on one face of a metal, it went from 0.8 to 1.9 N/m with the mesh and the thickness.", "The cut leaves half of one plane on each side, and a face that ends in a whole plane can have very different values.", "The slab is bare and stoichiometric. A learned potential (PET-OMat) chose its cut and starting positions, from which r²SCAN relaxed it. A reconstruction may have been missed, and no other thickness was tried."], "values": {"surface_energy_J_per_m2": 1.6, "work_function_eV": 3.17, "tensile_surface_stress_averaged_over_directions_N_per_m": 2.1, "outer_atoms_move_out_from_slab_middle_A": {"Sc": -0.23, "Ag": -0.12}}, "structure": {"cell": {"a": 3.286, "c": 9.883}, "sites": [["Sc", "2g", 0, 0, 0.1532], ["Ru", "1c", 0.5, 0.5, 0], ["Ag", "1b", 0, 0, 0.5], ["Ag", "2h", 0.5, 0.5, 0.3366]], "relaxed_in": "r²SCAN", "starting_structure": "a calculated one, made by putting other elements into a structure from the Materials Project or the Crystallography Open Database and relaxing it with the learned potential PET-OMat", "slab": {"atoms": 60, "thickness_A": 16.4, "surface_cell": {"a": 3.29, "b": 19.77, "gamma": 90.0}}}, "ground_state": {"method": "r²SCAN", "program": "dft", "energy_above_hull_meV_per_atom": 12, "magnetic_order": "none"}, "notes_on_the_results": {"notes": ["The cut breaks 21.6 Ag–Ag (2.83 to 3.29 Å), 12.3 Sc–Ag (2.95 Å), 12.3 Sc–Ru (2.77 Å) and 9.2 Sc–Sc (3.03 to 3.29 Å) bonds per nm², for the two new faces together.", "Another cut of this face gives 1.66 J/m², as the mean of its two sides.", "Another cut of this face gives 1.56 J/m²."]}, "run_times": {"this_property": ["The learned potential PET-OMat, first guess at the structure, which DFT may not use (6 atoms): 9 s on 4 vCPUs (AMD EPYC).", "The learned potential PET-OMat, screening and relaxations of candidate slabs, 3 runs (at most 112 atoms): from 47 s (1 face) to 3.8 min (14 faces) on 16 vCPUs (AMD EPYC), summing to 5.4 min.", "r²SCAN relaxation in a fixed cell, 6 runs (cell with vacuum): from 9 s (12 atoms, 121 k-points, 4 steps) to 90 s (60 atoms, 24 k-points, 6 steps) on 16 vCPUs (AMD EPYC), summing to 5.2 min.", "r²SCAN single point, 4 runs: from 15 s (6 atoms, 2,023 k-points) to 44 s (12 atoms, 289 k-points, cell with vacuum) on 4 vCPUs (AMD EPYC), summing to 2.2 min.", "r²SCAN single point, 8 runs: from 16 s (12 atoms, 1,071 k-points) to 2.0 min (30 atoms, 102 k-points, cell with vacuum) on 16 vCPUs, summing to 7.3 min.", "Together these used 4.9 vCPU-hours.", "These runs were for 6 cuts of its faces together."]}}